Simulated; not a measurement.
{"step": "H in the O vacancy + H on a nearby anion → the vacancy + H₂, in a cell of charge +2", "site": "a vacancy of O", "place": "0.7 Å into the amorphous InGaZnO₄ from interface 2, amorphous InGaZnO₄ over amorphous SiO₂", "stack": "amorphous SiO₂ on amorphous InGaZnO₄", "series": ["the reactions of one O vacancy (at O222, a vacancy of O) in a stack of amorphous SiO₂ on amorphous InGaZnO₄, by the reagent", "the step H in the O vacancy + H on a nearby anion → the vacancy + H₂, in a cell of charge +2, at the O vacancy of amorphous SiO₂ in a stack of amorphous SiO₂ on amorphous InGaZnO₄, by its depth at interface 2, amorphous InGaZnO₄ over amorphous SiO₂"], "model": "The clean cell has 245 atoms and is 11.0 × 11.0 Å in the plane. It repeats 14 Å of amorphous InGaZnO₄ and 12 Å of amorphous SiO₂, with no vacuum. The periodic stack has 14 Å of amorphous InGaZnO₄ and 12 Å of amorphous SiO₂, with two abrupt interfaces and no hydrogen. Both glasses were melted and quenched together, with walls to keep their cations from mixing, on the learned potential NEP89, and then annealed on the learned potential PET-MAD, while a restraint kept the layers from polarising along the normal. This one was chosen from 8 that r²SCAN relaxed, by their energies, gaps, built-in fields and odd coordinations. r²SCAN aged it by keeping whichever of 644 local disturbances lowered it, and relaxed its atoms and its period at a fixed area. The disorder of so small a cell leaves a built-in field of about 0.6 V/nm in the amorphous SiO₂, in r²SCAN. It is one model of many possible local structures.", "method": "Plane-wave PAW DFT in our DFT code, with waves that fade out about a cutoff of 510 eV and end at 561, the one k-point (¼, ¼, ¼) and 0.01 eV of Gaussian smearing. A model of springs sketched routes for this step, with its possible partners and the sides from which they meet. A learned potential followed those, and proposed 4 routes. The meta-GGA r²SCAN took a single point at each one's top, and relaxed the ends of the lowest 3, with all atoms free in a fixed lattice. It ran a climbing-image nudged elastic band of five inner images on 2 of them, and the one with about the lowest top is given, with a preference for the named bonds and for low ends. The screened hybrid HSE06 then relaxed that route's ends and band again. The values in the double range-separated hybrid HISS are single points on HSE06's structures. A charge's periodic images are removed by this study's own solution of Komsa and Pasquarello's model for layered dielectrics. A band edge is the bulk's in the same functional, lined up by the potential in its layer. Every functional's start, top and end were solved with a search for lower electronic states. This is one step at one site of one model, and another mechanism can be lower. The energies have no vibrations, tunnelling or temperature.", "known_errors": "Against 10 measured activation energies of H₂'s reaction with dangling bonds and of the H's loss, with zero-point terms, HSE06 was 0.35 eV off on average (16% of their size). That missed our marks, but beat predicting no change between like cases. The others' mean misses were: HISS 0.36 eV (17%), r²SCAN 0.39 eV (18%). At the Si and Ge of a channel, its barriers counted from H₂ in the gas were on average 0.33 eV too low (21%), and its energies to free an H atom 0.48 eV too high (18%). Some of the measured barriers count from H₂ dissolved in the oxide, which could move that first error by 0.1 eV (6%) either way. Those are all in Si, SiGe, SiC or SiO₂, and no other material's, passivant's or step's energy was checked. In 162 cases drawn at random, a wider search from another seed found a top over 0.1 eV lower in r²SCAN for 11, by up to 1.05 eV (65% of its barrier). In 124 cases, VASP's r²SCAN barrier on the same structures differed by 0.01 eV on average (0.9%).", "notes": ["In HSE06 and r²SCAN an atom over 5 Å away moves by over 0.4 Å between the ends, so the energies may include a change in the stack itself.", "The two paths differ in whether In21–O82 changes, so some of the functionals' spread may come from that."], "conventions": "The reaction energy is the end's less the start's. Each is this route's own local minimum, with the reactants or the products side by side, and their lowest form can lie well under it. Atoms keep their numbers in the clean stack, but for added ones and the site's own H, which follow those, and z runs across the layers. Each near atom is given in one periodic image, so a bond may cross the cell's edge. An IAO charge is an atom's charge in our DFT code's intrinsic atomic orbitals. This thin cell's gap is wider than the bulk's, so it can hold a carrier on atoms that it would leave in a thick layer.", "bonds_in_HSE06": {"broken": ["O99–H247", "Si152–H246"], "formed": ["In21–O82", "O99–Si152", "H246–H247"]}, "barrier_eV": {"HSE06": 1.72, "HISS": 1.75, "r²SCAN": 1.6}, "reverse_barrier_eV": {"HSE06": 0.58, "HISS": 0.66, "r²SCAN": 0.57}, "reaction_energy_eV": {"HSE06": 1.14, "HISS": 1.09, "r²SCAN": 1.04}, "agreement_of_the_functionals": {"spread_of_the_barrier": "0.15 eV, or 9% of HSE06's barrier", "all_give_the_reaction_energy_one_sign": true}, "paths": {"HSE06": {"distance_along_it_angstrom": [0.0, 1.7, 3.27, 4.73, 6.36, 7.85, 8.99], "uncorrected_energy_eV": [0.0, 0.17, 0.75, 1.44, 1.63, 1.15, 1.12], "lengths_angstrom": {"In21–O82": [2.76, 2.67, 2.64, 2.61, 2.5, 2.43, 2.44], "In29–H246": [2.35, 2.31, 2.0, 1.72, 1.84, 2.26, 2.17], "Zn59–H246": [3.03, 2.96, 3.11, 3.17, 3.31, 4.17, 3.68], "O99–Si152": [2.69, 2.44, 1.97, 1.83, 1.74, 1.66, 1.66], "O99–H247": [0.97, 0.97, 0.97, 0.98, 1.18, 2.05, 2.6], "Si152–H246": [1.5, 1.51, 1.65, 2.93, 3.21, 3.6, 3.11], "H246–H247": [2.76, 2.79, 2.44, 2.05, 1.0, 0.76, 0.77]}}, "r²SCAN": {"distance_along_it_angstrom": [0.0, 2.17, 3.24, 4.86, 6.14, 7.58, 8.75], "uncorrected_energy_eV": [0.0, 0.26, 0.65, 1.44, 1.51, 1.07, 1.03], "lengths_angstrom": {"In29–H246": [2.28, 2.22, 2.01, 1.71, 1.83, 2.23, 2.16], "Zn59–H246": [3.01, 2.96, 3.07, 3.29, 3.35, 4.08, 3.66], "O99–Si152": [2.67, 2.32, 2.0, 1.81, 1.75, 1.66, 1.66], "O99–H247": [0.98, 0.97, 0.98, 0.98, 1.15, 2.0, 2.6], "Si152–H246": [1.51, 1.53, 1.64, 2.97, 3.22, 3.62, 3.13], "H246–H247": [2.76, 2.71, 2.45, 1.73, 1.03, 0.76, 0.77]}}}, "hydrogen's_vibrations_in_r²SCAN": {"moving_atoms_with_all_others_held": ["H246", "H247"], "harmonic_modes_per_cm": {"start": [556, 879, 928, 1027, 2001, 3416], "top": [373, 709, 1061, 1136, 1440, 1860], "end": [362, 521, 652, 820, 972, 3872]}, "note": "The top's unstable mode needs atoms that are held here, so it isn't among these, and the top's zero-point term keeps a mode too many.", "zero_point_energy_to_add_eV": {"barrier": {"H": -0.138, "D": -0.098}, "reverse_barrier": {"H": -0.038, "D": -0.027}, "reaction_energy": {"H": -0.1, "D": -0.071}}}, "rates": {"about": "Estimates as (kT/h) exp(−barrier/kT), with any zero-point term above, and with no entropy or tunnelling. They are for atoms that already lie as at that end, so the supply of a reactant isn't in them. A barrier under 0.15 eV has none, nor has a path with no top between its ends, or an end that is held or that lies over a dip. The isotope ratio is from the harmonic partition functions of the modes above. An error of 0.1 eV is a factor of 18 at 125 °C, and of 6 at 400 °C.", "forward at 125 °C": {"log10_per_second": {"HSE06": -7.1, "HISS": -7.5, "r²SCAN": -5.6}, "spread_in_decades": 1.9, "rate_over_that_with_D_for_every_moving_H": 3.0}, "forward at 400 °C": {"log10_per_second": {"HSE06": 1.3, "HISS": 1.1, "r²SCAN": 2.2}, "spread_in_decades": 1.1, "rate_over_that_with_D_for_every_moving_H": 1.8}, "reverse at 125 °C": {"log10_per_second": {"HSE06": 6.1, "HISS": 5.0, "r²SCAN": 6.2}, "spread_in_decades": 1.2, "rate_over_that_with_D_for_every_moving_H": 1.7}, "reverse at 400 °C": {"log10_per_second": {"HSE06": 9.1, "HISS": 8.5, "r²SCAN": 9.2}, "spread_in_decades": 0.7, "rate_over_that_with_D_for_every_moving_H": 1.4}}, "electrons_in_HSE06": {"gap of amorphous InGaZnO₄, eV": 2.62, "start": {"iao_charges": {"H246": -0.21, "H247": 0.41, "Si152": 1.62, "Zn59": 1.5, "In29": 1.27, "O99": -0.85}}, "top": {"iao_charges": {"H246": -0.23, "H247": 0.29, "Si152": 1.83, "Zn59": 1.5, "In29": 1.19, "O99": -0.78}}, "end": {"iao_charges": {"H246": -0.04, "H247": 0.12, "Si152": 1.82, "Zn59": 1.5, "In29": 1.27, "O99": -0.9}}}, "ends_in_HSE06": {"start": [{"atom": "H246", "bonds_angstrom": {"Si152": 1.5}}, {"atom": "H247", "bonds_angstrom": {"O99": 0.974}}, {"atom": "Si152", "bonds_angstrom": {"H246": 1.5, "O217": 1.614, "O118": 1.638, "O90": 1.645}, "bond_angles_degrees": [98.8, 102.9, 105.7, 110.0, 110.9, 124.8]}, {"atom": "Zn59", "bonds_angstrom": {"O119": 1.928, "O95": 1.948, "O117": 2.02, "O181": 2.076}, "bond_angles_degrees": [84.6, 96.6, 109.9, 111.3, 117.0, 128.6]}, {"atom": "In29", "bonds_angstrom": {"O213": 2.012, "O218": 2.059, "O119": 2.182, "O122": 2.226, "O115": 2.301}}, {"atom": "O99", "bonds_angstrom": {"H247": 0.974, "Si154": 1.628}, "bond_angles_degrees": [115.1]}], "end": [{"atom": "H246", "bonds_angstrom": {"H247": 0.769}}, {"atom": "H247", "bonds_angstrom": {"H246": 0.769}}, {"atom": "Si152", "bonds_angstrom": {"O217": 1.611, "O118": 1.64, "O99": 1.658, "O90": 1.699}, "bond_angles_degrees": [96.8, 100.5, 101.5, 107.6, 124.8, 127.8]}, {"atom": "Zn59", "bonds_angstrom": {"O119": 1.931, "O95": 1.945, "O117": 2.023, "O181": 2.071}, "bond_angles_degrees": [85.4, 95.6, 110.0, 112.1, 116.5, 128.9]}, {"atom": "In29", "bonds_angstrom": {"O213": 2.001, "O218": 2.102, "O119": 2.182, "O122": 2.213, "O115": 2.241}}, {"atom": "O99", "bonds_angstrom": {"Si152": 1.658, "Si154": 1.664}, "bond_angles_degrees": [148.9]}]}, "near_atoms_in_HSE06_angstrom": {"start": {"H247": [-0.94, -0.76, -1.21], "H246": [1.09, 0.26, 0.34], "O99": [-0.56, 0.1, -1.44], "Si152": [2.06, 0.24, -0.81], "Si154": [-1.63, 1.23, -1.92], "In29": [0.9, -1.26, 2.12], "O211": [-2.15, -1.77, -0.13], "O213": [1.32, -2.56, 0.65], "O138": [-3.1, 0.97, -1.2], "O118": [2.13, -1.27, -1.45], "O90": [3.46, 0.43, 0.03], "Zn43": [-3.12, -0.23, 0.33], "O71": [-1.3, 2.71, -1.35], "O95": [-0.19, 2.41, 1.95], "Ga15": [-1.5, 1.29, 2.65], "O217": [1.96, 1.6, -1.67], "O218": [-0.74, -0.35, 2.98], "Si153": [2.24, -2.71, -0.65], "O93": [-1.9, 1.14, -3.5], "Zn59": [1.56, 2.06, 2.73], "O119": [1.92, 0.26, 3.31], "O115": [-0.3, -3.05, 2.91], "O122": [2.45, -2.36, 3.27], "In21": [-3.58, 2.96, -0.8], "Si155": [4.96, 0.65, -0.55], "O117": [3.3, 3.04, 2.42], "Zn55": [-0.53, 3.62, 3.93], "Ga12": [1.14, -3.45, 4.02], "O82": [-3.66, 2.99, -3.56], "O181": [1.36, 3.35, 4.35], "Ga3": [4.52, 2.15, 3.59], "Zn57": [2.53, 4.71, 3.66]}, "top, those over 0.1 Å from the start": {"H247": [0.0, 0.0, 0.0], "H246": [-0.18, -0.14, 0.97], "O99": [0.23, 0.39, -1.09], "Si152": [1.93, 0.25, -1.41], "Si154": [-1.11, 1.41, -1.65], "In29": [0.78, -1.23, 2.11], "O211": [-2.25, -1.77, -0.02], "O213": [1.61, -2.33, 0.59], "O138": [-2.54, 1.12, -0.87], "O118": [2.11, -1.31, -1.79], "O90": [3.1, 0.49, -0.23], "O71": [-0.7, 2.87, -1.27], "O95": [-0.28, 2.43, 2.09], "Ga15": [-1.54, 1.24, 2.8], "O217": [2.15, 1.56, -2.29], "O218": [-0.63, -0.22, 3.46], "Si153": [2.31, -2.64, -0.8], "O93": [-1.45, 1.12, -3.2], "O115": [-0.39, -2.98, 2.86], "O122": [2.32, -2.35, 3.3], "In21": [-3.71, 2.88, -0.77], "Si155": [4.72, 0.64, -0.59], "Zn55": [-0.63, 3.62, 3.96], "Ga12": [1.0, -3.42, 4.07], "O82": [-3.42, 2.86, -3.25], "Zn57": [2.4, 4.77, 3.73]}, "end, those over 0.1 Å from the start": {"H247": [-0.86, -0.91, 0.62], "H246": [-0.39, -0.31, 0.65], "O99": [0.23, 0.62, -1.18], "Si152": [1.84, 0.33, -1.41], "Si154": [-1.16, 1.39, -1.67], "In29": [0.8, -1.28, 2.18], "O211": [-2.38, -1.8, 0.18], "O213": [1.45, -2.29, 0.57], "O138": [-2.6, 0.98, -0.93], "O118": [2.01, -1.27, -1.77], "O90": [3.04, 0.51, -0.22], "Zn43": [-3.33, -0.21, 0.39], "O71": [-1.15, 2.95, -1.28], "O95": [-0.26, 2.36, 2.01], "Ga15": [-1.58, 1.24, 2.73], "O217": [2.27, 1.59, -2.31], "O218": [-0.72, -0.3, 3.24], "Si153": [2.21, -2.6, -0.79], "O93": [-1.5, 1.15, -3.24], "O122": [2.36, -2.4, 3.29], "In21": [-3.52, 2.89, -0.85], "Si155": [4.66, 0.65, -0.6], "Ga12": [1.04, -3.48, 4.04], "O82": [-3.47, 2.89, -3.3]}}, "other_routes_in_r²SCAN": ["Its top lies 0.32 eV over the given one's."], "in_a_second_code_eV": {"about": "r²SCAN single points on the same structures, over the start and uncorrected.", "VASP 6.6.1": {"top": 1.55, "end": 1.08}, "our DFT code": {"top": 1.51, "end": 1.03}}, "run_times": ["r²SCAN relaxation in our DFT code (245 atoms): 102 s on 16 vCPUs (AMD EPYC).", "r²SCAN single point with a search for lower states in our DFT code, 4 runs (245 to 246 atoms): 126 to 424 s each on 16 vCPUs (AMD EPYC, Intel Xeon).", "searches for saddles and their ends with a learned potential, and not DFT (246 atoms): 104 s on one shared H100.", "r²SCAN single point in our DFT code, 4 runs (246 atoms): 36 to 65 s each on 16 vCPUs (AMD EPYC, Intel Xeon).", "r²SCAN relaxation of a reaction's end in our DFT code, 6 runs (246 atoms): 126 to 299 s each on 16 vCPUs (AMD EPYC, Intel Xeon).", "r²SCAN elastic band in our DFT code, 2 runs (246 atoms): 1,527 to 3,791 s each on 16 vCPUs (AMD EPYC, Intel Xeon).", "HSE06 relaxation in our DFT code (245 atoms): 22 s on one H200.", "HSE06 single point with a search for lower states in our DFT code, 4 runs (245 to 246 atoms): 35 to 39 s each on one H200.", "HSE06 relaxation of a reaction's end in our DFT code, 2 runs (246 atoms): 17 to 20 s each on one H200.", "HSE06 elastic band in our DFT code (246 atoms): 137 s on one H200.", "HISS single point with a search for lower states in our DFT code, 4 runs (245 to 246 atoms): 50 to 61 s each on one H200.", "r²SCAN displacements of hydrogen in our DFT code, 3 runs (246 atoms): 279 to 545 s each on 16 vCPUs (AMD EPYC, Intel Xeon)."]}